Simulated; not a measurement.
{"title": "Ga(CH₃)₃(g) + H* → Ga(CH₃)₂* + CH₄(g), at a surface Ga atom on H-covered GaN(0001)", "sort": "exchange with a surface group", "process": "epitaxy on GaN from the vapour, or its doping, pretreatment or contamination", "equation": "Ga(CH₃)₃(g) + H* → Ga(CH₃)₂* + CH₄(g)", "surface": "H-covered GaN(0001): the face that ends in Ga. Three top atoms in four bear H. The site is a surface Ga atom. In the equation, * marks a group on the surface.", "molecules": ["trimethylgallium"], "series": [{"series": "exchange with a surface group, as the reaction changes (crystal: GaN; face: (0001); cover of the other sites: H; at a surface Ga atom, with one top atom in four uncovered)", "what_changes": "the reaction", "here": "Ga(CH₃)₃(g) + H* → Ga(CH₃)₂* + CH₄(g)"}, {"series": "exchange with a surface group, as the crystal changes (reaction: Ga(CH₃)₃(g) + H* → Ga(CH₃)₂* + CH₄(g); face: (0001); cover of the other sites: H)", "what_changes": "the crystal", "here": "GaN, at a surface Ga atom, with one top atom in four uncovered"}, {"series": "exchange with a surface group, as the face changes (reaction: Ga(CH₃)₃(g) + H* → Ga(CH₃)₂* + CH₄(g); crystal: GaN; cover of the other sites: H)", "what_changes": "the face", "here": "(0001), at a surface Ga atom, with one top atom in four uncovered"}], "method": {"slab": "The slab has 8 atomic layers, and was built at the bulk's r²SCAN+rVV10 lattice constants. Its lowest two layers are held, as is the underside's ending of H on three dangling bonds in four and BF₃ on the fourth. The top's reconstruction and cover were chosen, and weren't tested against others. For this record DFT relaxed all but the 45 held atoms of the slab's 126 (Ga₄₈B₃N₄₈H₁₈F₉), in a periodic cell of 11.01 by 11.01 Å at 120° (1.05 nm²) that is 27.5 Å high.", "dft": "Plane-wave PAW DFT in our DFT code, with a cutoff of 570 eV (around which the plane waves fade out), a 2×2 mesh of k-points shifted from Γ by 0.5 and 0.5 of a step, Gaussian smearing of 0.02 eV and a dipole correction. Each gas is one molecule in a box, at the same cutoff. Structures were converged on r²SCAN+rVV10's own forces, to 0.03 eV/Å unless a doubt says otherwise, by our optimiser, in which a learned potential only chooses the next point. Each energy is then a single point with a search for lower electronic states, magnetic ones included. The values in HSE06-D3(BJ), rev-vdW-DF2 and RPBE are such single points on r²SCAN+rVV10's structures, and not those methods' own minima or saddles. RPBE has no dispersion term, so can put a state that dispersion binds, as it does a large adsorbed molecule, far too high.", "search": "Paths were searched with the potential PET-MAD (PET-MAD-S 1.6, learned from r²SCAN without spin), with D3(BJ) added. From 1 choice of reacting atoms it relaxed 108 poses with the bonds half made, tried to climb from 14 of them to saddles, and drove the bonds from 10 other starts, and found 10 paths, repeats included. One of the lowest paths was then tried in DFT. Each saddle has a negative curvature in DFT, and was followed down on both sides. A lower path, or another reaction altogether, may exist. Any barrier between the gas and the path's start wasn't searched for in DFT.", "zero_point_terms": "They are harmonic, from the vibrations of 18 atoms at and around the reacting bonds, with all the others held. Each is for r²SCAN+rVV10's own states, and needn't suit a method whose value is between others.", "warnings": "The optimiser's points go through the program's interface for dynamics, which can warn of a trajectory's energy whenever the search jumps to an unrelated structure. A real change of electronic state at a given structure shows against its single point, and is then listed as a doubt."}, "known_errors": ["This sort of step hasn't been checked against measurements. Where 17 of our saddles' energies from the gas were set against experiments, mostly for small molecules on silicon and metals, r²SCAN+rVV10 was off by 0.38 eV on average (70% of their mean size), and too low in 16. On the same structures the error was 0.30 eV (55%) in rev-vdW-DF2, 0.28 eV (51%) in RPBE.", "In 94 random steps of this kind, a second search with two to four times the tries found a path more than 0.1 eV lower, or one with no barrier, in 6, where barriers averaged 1.0 eV. Six slower ones hadn't ended, and neither search can find a mechanism that wasn't among its routes.", "On our structures, mostly of non-metals, VASP's single points repeated 133 of r²SCAN+rVV10's barriers to 0.008 eV on average (1% of their mean size), and 159 reaction energies to 0.012 eV (1%). A finer k-mesh moved such values by under 0.01 eV on average (under 1%), and by 0.17 eV at most.", "Energies are electronic ones, extrapolated to no smearing, with no zero-point, thermal or entropy terms and no spin–orbit coupling. They hold for this slab and coverage, and the slab's size wasn't varied for this case."], "doubts": ["Some of these results are doubtful; see the notes after them."], "reacting_bonds": {"site_and_mechanism": "the molecule's C atom bonds to the surface group's H atom, and the rest of the molecule stays on the surface", "bonds_to_form": ["C128–H125"], "bonds_to_break": ["Ga127–C128", "Ga6–H125"], "pairs_that_the_search_drew_together": ["Ga127–Ga6"]}, "outcome": "One saddle was found on the path.", "values": [{"quantity": "barrier, with further reactions"}, {"quantity": "saddle's energy from the gas", "definition": "The energy of the saddle less that of the reactants apart. It's negative where the saddle lies below the gas's level.", "eV": {"r²SCAN+rVV10": 0.96, "HSE06-D3(BJ)": 0.93, "rev-vdW-DF2": 0.98, "RPBE": 1.96}, "agreement": "The slab's 3 methods with dispersion agree on the sign, and span 0.05 eV, or 5% of r²SCAN+rVV10's value. RPBE, without dispersion, has the same sign as r²SCAN+rVV10.", "zero_point_term_to_add_eV": {"r²SCAN+rVV10": 0.01}}, {"quantity": "reverse barrier", "definition": "The energy of the saddle less that of the path's end.", "eV": {"HSE06-D3(BJ)": 0.92, "rev-vdW-DF2": 0.94, "RPBE": 1.08}, "zero_point_term_to_add_eV": {"r²SCAN+rVV10": -0.12}}, {"quantity": "reaction energy, with further reactions"}, {"quantity": "reaction energy before anything leaves"}, {"quantity": "desorption energy of what leaves, with further reactions"}], "rate_constants": {"about": "log₁₀ of rates in s⁻¹ over one saddle at one site, by harmonic transition-state theory. Each takes its method's energies, and r²SCAN+rVV10's quantum vibrations of the atoms that the zero-point terms cover, with those under 50 cm⁻¹ raised to that. The spread is that of the methods with dispersion. It isn't the whole error, since tunnelling, other paths, anharmonic motion and the other atoms' entropy are left out. None is given where a barrier is too low for the theory, or from a molecule that the method binds by under 3kT. They haven't been checked against measurements, and aren't rates of growth or etching.", "tables": [{"of": "From the gas over the saddle. It's for a free site and an ideal gas at 1 Torr, and holds while adsorbed molecules mostly desorb again. None is given where they would mostly fill the site.", "rates": [{"celsius": 700, "log10_per_second": {"r²SCAN+rVV10": -5.3, "HSE06-D3(BJ)": -5.2, "rev-vdW-DF2": -5.4, "RPBE": -10.5}, "spread_in_decades": 0.2}, {"celsius": 900, "log10_per_second": {"r²SCAN+rVV10": -4.4, "HSE06-D3(BJ)": -4.2, "rev-vdW-DF2": -4.4, "RPBE": -8.6}, "spread_in_decades": 0.2}, {"celsius": 1100, "log10_per_second": {"r²SCAN+rVV10": -3.6, "HSE06-D3(BJ)": -3.5, "rev-vdW-DF2": -3.7, "RPBE": -7.3}, "spread_in_decades": 0.2}]}]}, "states": {"about": "All of these are r²SCAN+rVV10's, unless a key names another method. An atom's number is its place in the cell, and a bonded neighbour is any atom within about 1.3 times the sum of the covalent radii, which at a saddle can be a mere contact. Energies count from the surface before the step, with any arriving gas far away. An imaginary wavenumber is from DFT's curvature along a direction that the optimiser's model gave, so its size is a lower limit. Stiff vibrations are the harmonic ones above 1300 cm⁻¹, of the atoms around the reacting bonds alone. A slab's gap and edges are those of the whole thin slab at its k-points, surface states and underside included, so they aren't the material's own. Those points omit Γ, so they can overstate even the slab's gap, and serve only to compare states. Where a molecule has no bound empty level, its LUMO is a state of its box. The dipole is the whole cell's, and is positive where its positive end is on top.", "in_order": [{"state": "the surface before the step", "is": "a minimum", "lengths_Å": {"Ga6–H125": 1.55}, "stiff_vibrations_per_cm": [1991], "bonded_neighbours_Å": {"Ga6": "H125 1.55, N17 1.96, N16 1.98, N20 1.99", "H125": "Ga6 1.55"}, "bader_charges_e": {"Ga6": 1.49, "H125": -0.37}, "gap_eV": {"r²SCAN+rVV10": 3.24, "HSE06-D3(BJ)": 4.14}, "band_edges_from_the_vacuum_eV": {"r²SCAN+rVV10": {"highest_filled": -7.14, "lowest_empty": -3.9}, "HSE06-D3(BJ)": {"highest_filled": -7.67, "lowest_empty": -3.53}}, "dipole_e_Å": 0.63}, {"state": "the arriving gas", "is": "a molecule of GaC₃H₉", "lengths_Å": {"Ga127–C128": 1.96}, "bonded_neighbours_Å": {"Ga127": "C136 1.96, C128 1.96, C132 1.96", "C128": "H131 1.09, H130 1.09, H129 1.09, Ga127 1.96"}, "bader_charges_e": {"Ga127": 1.31, "C128": -0.41}, "homo_lumo_gap_eV": {"r²SCAN+rVV10": 5.44, "HSE06-D3(BJ)": 6.18}}, {"state": "the path's start", "is": "a minimum", "energy_eV": -1.39, "lengths_Å": {"C128–H125": 2.81, "Ga127–C128": 1.94, "Ga6–H125": 1.55, "Ga127–Ga6": 4.29}, "bonded_neighbours_Å": {"Ga6": "H125 1.55, N20 1.95, N16 1.97, N17 1.98", "H125": "Ga6 1.55", "Ga127": "H120 1.72, C132 1.94, C128 1.94", "C128": "H131 1.09, H129 1.09, H130 1.09, Ga127 1.94"}, "bader_charges_e": {"Ga6": 1.5, "H125": -0.4, "Ga127": 1.3, "C128": -0.41, "sum over the atoms from the gas": 0.17}, "gap_eV": {"r²SCAN+rVV10": 3.27, "HSE06-D3(BJ)": 4.16}, "dipole_e_Å": 1.32, "other_bonds_since_the_reactants": "Ga10–C136 and H120–Ga127 formed, and Ga127–C136 parted"}, {"state": "the saddle", "is": "a saddle", "energy_eV": 0.96, "lengths_Å": {"C128–H125": 1.31, "Ga127–C128": 2.22, "Ga6–H125": 2.07, "Ga127–Ga6": 3.7}, "angles_deg": {"Ga127–C128–H125": 69, "Ga6–H125–C128": 161}, "imaginary_wavenumber_per_cm": 884, "bonded_neighbours_Å": {"Ga6": "N17 2.08, N16 2.09, N20 2.10", "H125": "C128 1.31", "Ga127": "H120 1.74, C132 1.95, C136 1.96, C128 2.22", "C128": "H131 1.09, H129 1.09, H130 1.11, H125 1.31, Ga127 2.22"}, "bader_charges_e": {"Ga6": 0.83, "H125": 0.11, "Ga127": 1.34, "C128": -0.39}, "gap_eV": {"r²SCAN+rVV10": 1.38, "HSE06-D3(BJ)": 1.96}, "dipole_e_Å": 1.26, "other_bonds_since_the_reactants": "H120–Ga127 formed"}, {"state": "the path's end", "is": "a minimum", "energy_eV": 0.09, "lengths_Å": {"C128–H125": 1.09, "Ga127–C128": 3.52, "Ga6–H125": 3.14, "Ga127–Ga6": 4.48}, "bonded_neighbours_Å": {"Ga6": "N16 2.15, N17 2.16, N20 2.18", "H125": "C128 1.09", "Ga127": "H120 1.76, H124 1.79, C132 1.94, C136 1.96", "C128": "H129 1.09, H131 1.09, H130 1.09, H125 1.09"}, "bader_charges_e": {"Ga6": 0.65, "H125": 0.01, "Ga127": 1.29, "C128": -0.01}, "gap_eV": {"r²SCAN+rVV10": 1.14, "HSE06-D3(BJ)": 1.69}, "dipole_e_Å": 1.13, "other_bonds_since_the_reactants": "H120–Ga127 and H124–Ga127 formed"}, {"state": "the surface after the step", "is": "a minimum", "lengths_Å": {"Ga127–Ga6": 4.44}, "bonded_neighbours_Å": {"Ga6": "N16 2.16, N17 2.17, N20 2.19", "Ga127": "H120 1.75, H124 1.77, C132 1.94, C136 1.96"}, "bader_charges_e": {"Ga6": 0.64, "Ga127": 1.29}, "gap_eV": {"r²SCAN+rVV10": 1.18, "HSE06-D3(BJ)": 1.72}, "band_edges_from_the_vacuum_eV": {"r²SCAN+rVV10": {"highest_filled": -4.25, "lowest_empty": -3.08}, "HSE06-D3(BJ)": {"highest_filled": -4.46, "lowest_empty": -2.74}}, "dipole_e_Å": 1.12, "other_bonds_since_the_reactants": "H120–Ga127 and H124–Ga127 formed"}, {"state": "the leaving gas", "is": "a molecule of CH₄", "lengths_Å": {"C128–H125": 1.09}, "bonded_neighbours_Å": {"H125": "C128 1.09", "C128": "H129 1.09, H131 1.09, H130 1.09, H125 1.09"}, "bader_charges_e": {"H125": -0.01, "C128": 0.02}, "homo_lumo_gap_eV": {"r²SCAN+rVV10": 9.74, "HSE06-D3(BJ)": 10.18}}]}, "structures": {"about": "Positions in Å of the reacting groups and the atoms that hold them, with the vacuum along +z. The slab is periodic in its plane, so two bonded atoms may be printed a cell apart. The minima and saddles are r²SCAN+rVV10's.", "the path's start": "Ga6 3.68 3.18 16.48; Ga10 3.68 6.36 16.49; N16 4.61 1.60 15.74; N17 1.84 3.17 15.76; N20 4.59 4.76 15.77; H120 0.96 4.74 18.04; H124 0.86 8.00 18.02; H125 3.66 3.09 18.03; Ga127 1.46 4.98 19.67; C128 2.27 3.40 20.45; H129 3.36 3.49 20.48; H130 1.90 3.30 21.47; H131 2.01 2.51 19.88; C132 0.42 6.39 20.51; H133 -0.51 5.95 20.87; H134 0.97 6.77 21.37; H135 0.19 7.20 19.84; C136 3.50 6.26 18.48; H137 4.30 6.72 19.05; H138 3.51 5.19 18.71; H139 2.56 6.78 18.73", "the saddle": "Ga6 3.63 3.18 16.76; Ga10 3.69 6.35 16.13; N16 4.61 1.61 15.78; N17 1.82 3.15 15.73; N20 4.60 4.75 15.77; H120 1.00 4.69 18.02; H124 0.88 7.91 18.05; H125 3.07 3.45 18.73; Ga127 1.96 5.15 19.40; C128 2.88 3.22 20.00; H129 3.94 2.98 20.12; H130 2.59 3.70 20.96; H131 2.30 2.30 19.93; C132 0.54 5.50 20.70; H133 -0.07 4.61 20.85; H134 0.96 5.81 21.65; H135 -0.10 6.30 20.32; C136 3.48 6.26 18.85; H137 3.99 6.68 19.72; H138 4.24 5.66 18.34; H139 3.14 7.14 18.29", "the path's end": "Ga6 3.65 3.15 16.89; Ga10 3.71 6.34 16.11; N16 4.62 1.60 15.76; N17 1.80 3.17 15.78; N20 4.61 4.75 15.78; H120 0.83 5.06 18.01; H124 0.88 7.73 18.00; H125 2.37 3.49 19.74; Ga127 1.39 6.37 19.03; C128 2.24 3.46 20.82; H129 2.98 2.77 21.23; H130 2.40 4.44 21.26; H131 1.24 3.11 21.07; C132 0.18 6.47 20.54; H133 -0.18 5.47 20.80; H134 0.69 6.89 21.41; H135 -0.68 7.09 20.30; C136 3.35 6.37 18.86; H137 3.81 6.41 19.85; H138 3.71 5.43 18.42; H139 3.73 7.26 18.35"}, "notes_on_the_results": {"doubts": ["By the path's start, Ga10–C136 and H120–Ga127 formed, and Ga127–C136 parted too. The equation doesn't show that, and the energies include it.", "By the surface after the step, H124–Ga127 formed too. The equation doesn't show that, and the energies include it."]}, "run_times": ["relaxations with the learned potential PET-MAD and D3(BJ) (126 atoms): 36 s on 8 vCPUs (AMD EPYC).", "search for the step's paths with the learned potential PET-MAD and D3(BJ) (139 atoms): 5,097 s on 16 vCPUs (AMD EPYC).", "r²SCAN+rVV10 relaxation in our DFT code, with the learned potential PET-MAD choosing the steps, 3 runs (126 to 139 atoms): 61 to 369 s each on 16 vCPUs (AMD EPYC).", "r²SCAN+rVV10 single point in our DFT code, with a search for lower electronic states, 6 runs (126 to 139 atoms): 111 to 274 s each on 16 vCPUs (AMD EPYC).", "r²SCAN+rVV10 relaxation of a molecule in our DFT code, with the learned potential PET-MAD choosing the steps, 2 runs (5 to 13 atoms): 33 to 36 s each on 8 vCPUs (AMD EPYC).", "r²SCAN+rVV10 single point of a molecule in our DFT code, with a search for lower electronic states, 2 runs (5 to 13 atoms): 30 to 31 s each on 8 vCPUs (AMD EPYC).", "r²SCAN+rVV10 search for saddles and their ends in our DFT code, with the learned potential PET-MAD choosing the steps, 3 runs (139 atoms): 545 to 1,322 s each on 16 vCPUs (AMD EPYC, Intel Xeon).", "rev-vdW-DF2 single point of a molecule in our DFT code, with a search for lower electronic states, 2 runs (5 to 13 atoms): 16 to 36 s each on 8 vCPUs (AMD EPYC).", "RPBE single point of a molecule in our DFT code, with a search for lower electronic states, 2 runs (5 to 13 atoms): 10 to 21 s each on 8 vCPUs (AMD EPYC).", "HSE06-D3(BJ) single point of a molecule in our DFT code, with a search for lower electronic states, 2 runs (5 to 13 atoms): 25 to 51 s each on 8 vCPUs (AMD EPYC).", "rev-vdW-DF2 single point in our DFT code, with a search for lower electronic states (126 atoms): 79 s on 16 vCPUs (AMD EPYC).", "RPBE single point in our DFT code, with a search for lower electronic states (126 atoms): 74 s on 16 vCPUs (AMD EPYC).", "HSE06-D3(BJ) single point in our DFT code, with a search for lower electronic states (126 atoms): 25 s on one H200.", "rev-vdW-DF2 single points on 4 structures in our DFT code, with a search for lower electronic states (139 atoms): 782 s on 16 vCPUs (AMD EPYC).", "RPBE single points on 4 structures in our DFT code, with a search for lower electronic states (139 atoms): 681 s on 16 vCPUs (AMD EPYC).", "HSE06-D3(BJ) single points on 4 structures in our DFT code, with a search for lower electronic states (139 atoms): 98 s on one H200.", "r²SCAN+rVV10 force constants by finite differences in our DFT code, 5 runs (126 to 139 atoms): 372 to 2,798 s each on 16 vCPUs (AMD EPYC).", "r²SCAN+rVV10 force constants by finite differences in our DFT code, 2 runs (5 to 13 atoms): 91 to 447 s each on 8 vCPUs (AMD EPYC)."]}